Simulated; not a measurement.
{"formula": "Sr2HoRuO6", "space_group": "P2_1/c", "property": "band gap", "method": {"name": "HSE06, without phonons or spin–orbit coupling", "program": "our DFT code", "known_error": "In our one test on a magnet of a 4d or 5d metal HSE06's gap was about 2 eV wider than the measured one, and in 44 magnetic insulators of 3d metals it missed by 0.7 eV on average."}, "notes": ["Real 4f levels can lie within the gap, and absorb light below it.", "Coordinates of k are in the reciprocal axes of the conventional cell.", "The remaining notes are on the crystal's structure and ground state.", "Ho is calculated as trivalent, with its 4f electrons held in the core, so their moment and levels are left out. Its PAW file is pslibrary's, regenerated with an added f projector that was set by agreement with VASP.", "r²SCAN can choose the wrong magnetic order, or give one to a crystal that really has none."], "caution": "The crystal's structure or ground state is in some doubt; see the notes after the results.", "values": {"band_gap_eV": 2.37, "gap_type": "indirect", "valence_top_at": "zone-boundary point k = (0.5, 0.5, 0)", "conduction_bottom_at": "zone-boundary point k = (0, 0, 0.5)", "least_direct_gap_eV": 2.53, "least_direct_gap_at": "zone-boundary point k = (0, 0, 0.5)"}, "structure": {"cell": {"a": 5.757, "b": 5.79, "c": 9.953, "beta": 125.02}, "sites": [["Sr", "4e", 0.2579, 0.0323, 0.7508], ["Ho", "2a", 0, 0, 0], ["Ru", "2d", 0.5, 0, 0.5], ["O", "4e", 0.1955, 0.0161, 0.2659], ["O", "4e", 0.2687, 0.7015, 0.0366], ["O", "4e", 0.3392, 0.2303, 0.038]], "relaxed_in": "r²SCAN", "starting_structure": "a measured one from the Crystallography Open Database"}, "ground_state": {"method": "r²SCAN", "program": "our DFT code", "energy_above_hull_meV_per_atom": 0, "band_gap_eV": 1.08, "magnetic_order_without_4f_moments": "antiferromagnetic"}, "notes_on_the_results": {"notes": ["The remaining notes are on the crystal's structure and ground state.", "The ground state leaves out spin–orbit coupling, which is strong on Ru, and can change or remove the moments, and with them the order and any gap."]}, "run_times": {"this_property": ["Our DFT code, HSE06 single point with band energies (20 atoms, 30 k-points, bands at 8 k-points, spin-polarised): 9.2 min on 16 vCPUs (AMD EPYC)."]}}